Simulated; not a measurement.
{"formula": "Ba4RhO", "space_group": "Cmcm", "property": "orbital make-up of the electronic states", "method": {"name": "r²SCAN, with Löwdin's projections of the states", "program": "our DFT code", "known_error": "In our tests on 61 crystals, our DFT code and VASP agreed within 0.05 eV on a centre and 1 point on a share nine times in ten, but another choice of orbitals often changes a share by 10 to 60% of itself, and typically moves a centre by 0.1 eV, or by 0.3 for an early metal's d and 0.7 for a metal's p."}, "notes": ["Our DFT code projects the states on free atoms' orbitals, made orthogonal by Löwdin's method, and our own script averages over energy, so counts and shares are approximate.", "A shell's centre is the mean energy of the middle 80% of its filled states, over all its element's atoms, and its marks are the means around their 10% and 90% points. Its count includes its share of the bonds, so a formally empty shell has one too.", "What a shell has below the lowest energy that is counted, as in the 2s bands of N, O and F, is left out, so its count can be short.", "Energies are from the Fermi level, and states are counted down to −12 eV, or −17 for Ba 5p. A shell may have gaps between its marks, so its centre is a mean and needn't be a level. Weight in a distant band can pull a mark far out, and the centre too.", "Densities of states are of both spins, and are converged to about 5%, except beside narrow peaks and in dips. Those at the Fermi level are averaged over about 0.1 eV, so beside a steep edge they take in its tail.", "The rest of the states lies in shells that aren't named, such as most elements' outer s, or in no orbital, as between the atoms. Most metals' empty p shells aren't projected on, so their neighbours' counts and shares take in part of that weight.", "The empty d shell of Ba is projected on for the shares, and not for the counts.", "The d shell of Ba is wide enough to take in part of the neighbours' states, so its weight at the Fermi level can be too high.", "These states are calculated without spin–orbit coupling, which would split Ba 5p."], "caution": "The crystal's structure or ground state is in some doubt; see the notes after the results.", "values": {"filled_shells": {"Ba 5p": {"electrons_per_atom": 5.9, "centre_eV": -14.19, "lower_mark_eV": -14.6, "upper_mark_eV": -13.7}, "Rh 4d": {"electrons_per_atom": 9.1, "centre_eV": -1.72, "lower_mark_eV": -2.0, "upper_mark_eV": -1.5}, "O 2p": {"electrons_per_atom": 5.2, "centre_eV": -3.99, "lower_mark_eV": -4.1, "upper_mark_eV": -3.9}}, "states_at_the_fermi_level_per_eV_per_atom": 0.5, "mean_states_per_eV_per_atom_in_ranges_from_the_fermi_level": {"−1.5 to 0 eV": 0.5, "−0.3 to 0 eV": 0.48, "0 to 0.3 eV": 0.54, "0 to 1.5 eV": 0.85}, "shares_at_the_fermi_level_percent": {"Ba 5d": 69, "Rh 4d": 6, "O 2p": 2, "the rest": 23}, "states_at_the_fermi_level_per_eV_per_atom_of_its_element": {"Ba 5d": 0.51, "Rh 4d": 0.19, "O 2p": 0.053}}, "structure": {"cell": {"a": 10.803, "b": 7.853, "c": 10.895}, "sites": [["Ba", "8f", 0, 0.2082, 0.0696], ["Ba", "8g", 0.179, 0.6117, 0.25], ["Rh", "4c", 0, 0.9278, 0.25], ["O", "4c", 0, 0.4143, 0.25]], "relaxed_in": "r²SCAN", "starting_structure": "a calculated one from the Alexandria database"}, "ground_state": {"method": "r²SCAN", "program": "our DFT code", "energy_above_hull_meV_per_atom": 106, "magnetic_order": "none"}, "notes_on_the_results": {"notes": ["Within 1.5 eV of the Fermi level the density of states, per eV and atom and averaged over about 0.1 eV, is highest (2.04) at the lower end of that range. Within 1.5 eV of the Fermi level it is lowest (0.067) at −1.00 eV.", "The remaining notes are on the crystal's structure and ground state.", "Another structure of this formula, one from Alexandria in space group P2/m, lies 37 meV per atom below the crystal."]}, "run_times": {"this_property": ["Our DFT code, r²SCAN single point with density of states, 2 runs (12 atoms, 144 k-points, 726-point k-mesh for the density of states): 74 to 75 s each on 16 vCPUs (Intel Xeon).", "Of these, the runs added for the analysis of the shells (methods run: r²SCAN) used 20 vCPU-minutes.", "Of these, the runs added for the analysis of the Fermi level (methods run: r²SCAN) used 20 vCPU-minutes.", "A calculation may also rest on runs that weren't added for it."]}}